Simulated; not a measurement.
{"formula": "V2O3(SeO3)2", "space_group": "P2_1/c", "property": "point defect", "of": {"defect": "Mo on V's site", "site": ["V", "4e", 0.0385, 0.1688, 0.4253]}, "method": {"name": "HSE06 supercell at one k-point, with the atoms held where r²SCAN+rVV10 left them after a search in PBEsol, and corrected for its size", "program": "VASP 6.6.1, with our DFT code for the band gap and the permittivities, and pydefect 0.10.1 for the correction"}, "notes": ["Charges from +1 to −1 were calculated, in a supercell of 104 atoms whose images lie 9.9 Å apart. There, at one mean-value k-point, away from Γ, VASP relaxed eleven defect structures with PBEsol, and then, with r²SCAN+rVV10, the best at each charge that the defect held. A relaxation stops, often at its first step in the second functional, once it is predicted to gain under 4 meV more in the first or 8 meV in the second, and that gain is counted. One that runs out of steps may have up to 50 meV left. The size correction (after Kumagai and Oba) uses a static permittivity of 5 to 26 by axis. Of two sites it is on the one that is lowest at a charge of +1, by 0.16 eV in PBEsol. Its other charges were started only there, and on another site its levels may differ.", "Only the nearest neighbours are listed, so longer bonds may be left out.", "In such a compound of V, HSE06's gap may be too wide as well as too narrow, and the levels' depths err with it.", "The remaining notes are on the crystal's structure and ground state.", "In our tests on thirteen oxides of pentavalent V, the gap in r²SCAN was from 13% narrower than the measured one to 30% wider, and more often wider."], "caution": "Some of these results are doubtful; see the notes after them.", "structure": {"cell": {"a": 7.046, "b": 7.008, "c": 13.91, "beta": 101.2}, "sites": [["V", "4e", 0.0385, 0.1688, 0.4253], ["V", "4e", 0.388, 0.1286, 0.6313], ["Se", "4e", 0.0435, 0.72, 0.3581], ["Se", "4e", 0.4016, 0.6787, 0.6266], ["O", "4e", 0.0643, 0.537, 0.8412], ["O", "4e", 0.0918, 0.6967, 0.4829], ["O", "4e", 0.1708, 0.1707, 0.8932], ["O", "4e", 0.1864, 0.0618, 0.5305], ["O", "4e", 0.2023, 0.7355, 0.1656], ["O", "4e", 0.2025, 0.1924, 0.1654], ["O", "4e", 0.4672, 0.0974, 0.766], ["O", "4e", 0.4717, 0.7281, 0.4073], ["O", "4e", 0.4924, 0.1029, 0.3867]], "relaxed_in": "r²SCAN+rVV10", "starting_structure": "a calculated one from the Materials Project"}, "values": {"host_band_gap_eV": 3.3, "stable_charges": [1, 0], "transition_levels": [{"charges": "+1/0", "above_valence_band_eV": 2.4, "below_conduction_band_eV": 0.9}]}, "ground_state": {"method": "r²SCAN+rVV10", "program": "our DFT code", "energy_above_hull_meV_per_atom": 0, "magnetic_order": "none"}, "notes_on_the_results": {"notes": ["VASP then ran HSE06 on two of the defect's structures and on the perfect cell, with the atoms held. Those are the states that were stable in r²SCAN or might become so, with any other spin that lay lowest in PBEsol but that neither of the two could hold, and the hybrid hasn't tested any other charge. The valence-band top is the perfect cell's highest level, moved by r²SCAN's step from its k-point to the true top, and the gap of 3.3 eV is HSE06's by our DFT code.", "As the Fermi level rises through the gap, the defect's charge goes from +1 to 0. (+1/0) lies 2.40 eV above the valence-band top and 0.90 eV below the conduction-band bottom. No negative state was found to be stable in the gap.", "Counting from the valence-band top, the study from r²SCAN+rVV10's energies, in the same gap, has (+1/0) at 2.44 eV.", "At a charge of +1, it has 5 O at 1.68 to 2.02 Å, where V had 5 O at 1.58 to 1.97 Å. At a charge of 0, with one unpaired electron and 75% of the atoms' spin on two V, it has 5 O at 1.68 to 2.01 Å, where V had 5 O at 1.58 to 1.97 Å.", "At a charge of 0, HSE06 leaves a force of 1.0 eV/Å, net of any in the perfect cell, on an atom, so that state might gain up to some tenths of an eV by relaxing.", "Where Mo has a partly filled d or f shell, its levels are less sure, since its structures and spins come from semilocal functionals, and a hybrid too can misplace such a shell. At a charge of −1 the extra electrons spread widely from each of the search's usual starting structures that settled in PBEsol, whose conduction band lies too low. So four distorted starting structures were relaxed again at a k-point where that band lies 0.06 eV higher. None gave a settled structure with those electrons localised in the gap. A DX centre isn't ruled out.", "The remaining notes are on the crystal's structure and ground state.", "Learned potentials relaxed some other structures of this formula and put them higher, and DFT didn't calculate them, so one may still be lower."], "on_the_method": {"known_error": "Twenty donors' levels were 0.13 eV from measured ones on average, but the eight deeper than 0.1 eV were 0.3 off and the worst 1.2."}}, "run_times": {"this_property": ["Our DFT code, r²SCAN single point, 2 runs (52 atoms): 10 s (18 k-points) and 24 s (72 k-points) on 16 vCPUs (AMD EPYC).", "Our DFT code, r²SCAN single point with band energies, 3 runs (52 atoms): from 13 s (18 k-points, bands at 5 k-points) to 37 s (18 k-points, bands at 66 k-points) on 16 vCPUs (AMD EPYC), summing to 64 s.", "Our DFT code, HSE06 single point (52 atoms, 18 k-points): 4.8 min on 32 vCPUs (AMD EPYC).", "Our DFT code, r²SCAN DFPT Γ-point phonons, permittivity and Born charges with their ground state (52 atoms, 24 k-points, further k-points of its own for the field's response): 5.8 min on 16 vCPUs (AMD EPYC).", "pydefect, finite-size charge corrections, 12 runs: 2 to 4 s each on 4 vCPUs (AMD EPYC), summing to 38 s.", "Its runs, timed or not, include those on the perfect crystal, and the semilocal search for the defect's structures."]}}